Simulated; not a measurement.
{"guest": "W", "face": "CoSi₂(110)", "about": "W in place of Co, from the face inwards. That bears on whether it gathers at the face of a growing film of CoSi2, or is buried in it. The face was cut from the crystal with a = 5.35 Å, with Co and Si outermost.", "method": "Plane-wave PAW DFT in VASP 6.6.1, with its usual datasets at 450 eV. rev-vdW-DF2 made the structures, from the proposals of the learned potential PET-MAD. RPBE, BEEF-vdW and r²SCAN+rVV10 are single points on those, with all lengths scaled to each one's own lattice. The face is an ideal one, in a small cell with no other defect, and energies are electronic unless they say otherwise. The slab is Co24Si48, 9.5 Å thick with its lowest 24 atoms held, in a cell of 0.81 nm² by 23 Å. Its k-mesh is 2×2 shifted for structures and 4×4 shifted for energies, which are extrapolated from a Gaussian smearing of 0.2 eV, and have a dipole correction. The slab's runs have no spin, and each state was tested for a magnet from one start in rev-vdW-DF2. Against rev-vdW-DF2's, lengths are +0.7% in RPBE, +0.2% in BEEF-vdW, -0.7% in r²SCAN+rVV10. The guest is counted from solid W, and the atom that it replaces from ferromagnetic solid Co, which needn't be in equilibrium with this compound.", "search": "One Co atom was replaced in each of 3 of its planes. At each site, PET-MAD relaxed 32 starts up to 1.5 Å off the site, and DFT the lowest one or two that stayed within 2.4 Å of it and left the other atoms on theirs. Any structure in which whole planes of the film had slid was set aside, even if lower, since these values are for the unfaulted film. The guest may be lower between the atoms, on top of the face, or where a neighbour has filled the site, none of which is sought here, and nor is any barrier.", "known_errors": ["Our check against measurements, mostly quoted ones, had only lone atoms in pure metals, with no halogen and only two on a lattice site. It added the interstitials' zero-point energies. For the deepest H's energy against the enthalpy of solution in the bulk, in 14 cases (H), rev-vdW-DF2 was off by a mean 0.11 eV (24% of their mean size), and by 21% in the changes between them, which met our mark. The first figure is 42% in RPBE, 52% in BEEF-vdW and 23% in r²SCAN+rVV10. For the face's state against the deepest, beside the enthalpy of segregation, in 15 cases (C, S, Si and H), rev-vdW-DF2 was off by a mean 0.29 eV (23% of their mean size), and by 56% in the changes between them, which missed our mark. The first figure is 25% in RPBE, 25% in BEEF-vdW and 30% in r²SCAN+rVV10. Those on a lattice site were off by 0.70 eV (50%) and 0.75 eV (79%), against measurements that we had marked beforehand as weak.", "In random samples, the differences between a case's states and tops moved by a mean 0.01 eV (1% of their mean size) and at most 0.10 eV, in 174 cases, with two more k-points each way in rev-vdW-DF2. Lone atoms' formation energies then moved by a mean 0.01 eV (1% of their mean size) and at most 0.14 eV, in 171 cases. The Bader charges' grid wasn't tested.", "Our DFT code, a second code with its own datasets, differed on the energies between states and tops by a mean 0.02 eV (1% of their mean size) and at most 0.14 eV, in 122 cases, and in r²SCAN+rVV10 by a mean 0.02 eV (1% of their mean size) and at most 0.15 eV, in 122 cases. It didn't repeat the formation energies.", "On lattice sites, a larger slab moved those differences in rev-vdW-DF2 by a mean 0.11 eV (13% of their mean size) and at most 0.53 eV, in 18 cases, and the formation energies by a mean 0.09 eV (5% of their mean size) and at most 0.59 eV, in 20 cases.", "Between the atoms, a larger slab moved those differences in rev-vdW-DF2 by a mean 0.08 eV (4% of their mean size) and at most 0.37 eV, in 9 cases, and the formation energies by a mean 0.05 eV (4% of their mean size) and at most 0.20 eV, in 9 cases.", "With three times the starts, on the same potential, 1 of 119 states and 1 of 15 tops were new or over 0.05 eV lower."], "sites": [{"site_under_the_outermost_atoms_Å": 0.0, "the_guest_lies": "in the site", "formation_energy_eV": {"rev-vdW-DF2": 1.97, "RPBE": 1.89, "BEEF-vdW": 1.87, "r²SCAN+rVV10": 1.86, "range": "0.11 eV, 6% of their mean size", "signs": "agree"}, "energy_over_that_at_3.8_Å_eV": {"rev-vdW-DF2": -0.73, "RPBE": -0.6, "BEEF-vdW": -0.57, "r²SCAN+rVV10": -0.84, "range": "0.27 eV, 39% of their mean size", "signs": "agree"}, "in_rev-vdW-DF2": {"move_off_the_site_Å": 0.54, "height_over_the_clean_face's_outermost_atoms_Å": 0.12, "nearest_neighbours_Å": {"Si": [2.43, 2.45, 2.48, 2.54, 2.59, 2.6]}, "bader_charge_e": -0.02, "largest_move_of_a_film_atom_Å": 0.89, "it_and_its_neighbours_Å": "W 0.00 0.00 0.12; Si -0.97 -0.56 -2.03; Si 2.37 0.63 0.00; Si 0.67 -2.35 0.51; Si -2.50 0.40 0.07; Si -0.90 2.42 -0.08; Si 0.68 1.50 -1.88"}}, {"site_under_the_outermost_atoms_Å": 1.9, "the_guest_lies": "in the site", "formation_energy_eV": {"rev-vdW-DF2": 2.57, "RPBE": 2.46, "BEEF-vdW": 2.47, "r²SCAN+rVV10": 2.55, "range": "0.11 eV, 4% of their mean size", "signs": "agree"}, "energy_over_that_at_3.8_Å_eV": {"rev-vdW-DF2": -0.13, "RPBE": -0.03, "BEEF-vdW": 0.03, "r²SCAN+rVV10": -0.15, "range": "0.18 eV, of values near zero", "signs": "too near zero to tell"}, "in_rev-vdW-DF2": {"move_off_the_site_Å": 0.74, "height_over_the_clean_face's_outermost_atoms_Å": -1.2, "nearest_neighbours_Å": {"Si": [2.47, 2.47, 2.47, 2.47, 2.58, 2.58, 2.77, 2.77]}, "bader_charge_e": -0.07, "largest_move_of_a_film_atom_Å": 0.76, "it_and_its_neighbours_Å": "W 0.00 0.00 -1.20; Si 0.56 1.66 0.54; Si -1.38 -1.08 0.54; Si 0.76 -2.19 -2.06; Si 2.32 0.02 -2.06; Si -2.52 0.13 -1.73; Si -0.96 2.33 -1.73; Si -0.88 -0.95 -3.66; Si 0.60 1.14 -3.66"}}, {"site_under_the_outermost_atoms_Å": 3.8, "the_guest_lies": "in the site", "formation_energy_eV": {"rev-vdW-DF2": 2.7, "RPBE": 2.49, "BEEF-vdW": 2.44, "r²SCAN+rVV10": 2.7, "range": "0.26 eV, 10% of their mean size", "signs": "agree"}, "in_rev-vdW-DF2": {"move_off_the_site_Å": 0.53, "height_over_the_clean_face's_outermost_atoms_Å": -3.26, "nearest_neighbours_Å": {"Si": [2.49, 2.49, 2.51, 2.51, 2.51, 2.51, 2.7, 2.7]}, "bader_charge_e": -0.07, "largest_move_of_a_film_atom_Å": 0.76, "it_and_its_neighbours_Å": "W 0.00 0.00 -3.26; Si 0.73 1.03 -1.12; Si -0.73 -1.04 -1.12; Si 2.43 -0.09 -3.87; Si -0.90 2.27 -3.87; Si 0.89 -2.27 -3.87; Si -2.44 0.09 -3.87; Si 0.76 1.07 -5.62; Si -0.76 -1.08 -5.62"}}], "doubts": ["Some of these results are doubtful; see the notes after them."], "notes_on_the_results": {"doubts": ["The state at 3.8 Å isn't the lowest that was found. A structure with the guest over 2.4 Å from the site lies 0.08 eV lower, in rev-vdW-DF2 on the structures' mesh, and such structures weren't sought for themselves."]}, "run_times": ["rev-vdW-DF2 single points on a crystal at several volumes in VASP, 3 runs (1 to 3 atoms): 390 to 432 s each on 16 vCPUs (AMD EPYC).", "RPBE single points on a crystal at several volumes in VASP, 3 runs (1 to 3 atoms): 21 to 76 s each on 16 vCPUs (AMD EPYC).", "BEEF-vdW single points on a crystal at several volumes in VASP, 3 runs (1 to 3 atoms): 228 to 445 s each on 16 vCPUs (AMD EPYC, Intel Xeon).", "r²SCAN+rVV10 single points on a crystal at several volumes in VASP, 3 runs (1 to 3 atoms): 94 to 214 s each on 16 vCPUs (AMD EPYC).", "a search with the learned potential PET-MAD, 4 runs (72 atoms): 59 to 131 s each on 16 vCPUs (AMD EPYC, Intel Xeon).", "rev-vdW-DF2 relaxation of a slab in VASP, with the learned potential PET-MAD choosing the steps, 9 runs (72 atoms): 385 to 609 s each on 16 vCPUs (AMD EPYC, Intel Xeon).", "rev-vdW-DF2 single point on a slab in VASP, with Bader's charges by critic2, 5 runs (72 atoms): 524 to 661 s each on 16 vCPUs (AMD EPYC, Intel Xeon).", "RPBE, BEEF-vdW and r²SCAN+rVV10 single points on a slab in VASP, 4 runs (72 atoms): 1,940 to 2,817 s each on 16 vCPUs (AMD EPYC, Intel Xeon).", "rev-vdW-DF2 test for spin in VASP, 4 runs (72 atoms): 598 to 1,066 s each on 16 vCPUs (AMD EPYC, Intel Xeon)."]}